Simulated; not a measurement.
{"formula": "Ni2Sc2O7", "space_group": "Fd-3m", "property": "band gap under pressure", "method": {"name": "r²SCAN+U (U = 2.4 eV on Ni), from cells of slightly less and more volume with the shape and atoms relaxed, at 0 K", "program": "dft", "known_error": "In our tests of r²SCAN on nine mostly stiff crystals without moments, the gap's dE/d ln V was on average 1.0 eV from the measured one and its dE/dP 7 meV per GPa, though a soft crystal's error per GPa can be many times that."}, "notes": ["The remaining notes are on the crystal's structure and ground state.", "In a compound of low-spin Fe, Co or Ni without moments, the gap in r²SCAN+U can be too wide as well as too narrow."], "structure": {"origin_choice": 2, "cell": {"a": 9.452}, "sites": [["Ni", "16c", 0, 0, 0], ["Sc", "16d", 0.5, 0.5, 0.5], ["O", "8b", 0.375, 0.375, 0.375], ["O", "48f", 0.3351, 0.125, 0.125]], "relaxed_in": "r²SCAN+U (U = 2.4 eV on Ni)", "starting_structure": "a guess, made by putting other elements into another crystal's structure, and relaxing or resizing it with learned potentials"}, "values": {"gap_slope_with_pressure_meV_per_GPa": 10.4, "gap_slope_with_log_volume_eV": -2.42, "least_direct_gap_slope_with_log_volume_eV": -2.3, "hydrostatic_bulk_modulus_GPa": 232}, "ground_state": {"method": "r²SCAN+U", "program": "dft", "energy_above_hull_meV_per_atom": 43, "band_gap_eV": 1.01, "magnetic_order": "none"}, "notes_on_the_results": {"notes": ["With 2% less and more volume (steps of 0.02 in ln V), and the shape and atoms relaxed, the pressure changes by +4.85 and −4.45 GPa, which is a bulk modulus of 232 GPa.", "The r²SCAN+U gap changes by +49 meV when squeezed and by −48 meV when stretched, so dE/d ln V is −2.42 eV and dE/dP is 10.4 meV per GPa.", "The least direct gap changes by +46 meV when squeezed and by −45 meV when stretched, so its dE/d ln V is −2.30 eV and its dE/dP is 9.9 meV per GPa."]}, "run_times": {"this_property": ["r²SCAN+U relaxation in a fixed cell, 3 runs (22 atoms, 6×6×6 k-mesh): from 11 s to 23 s (both of those: 3 steps) on 16 vCPUs (AMD EPYC), summing to 47 s.", "r²SCAN+U single point with band energies, 3 runs (22 atoms, 6×6×6 k-mesh, bands at 22 k-points): 10 to 11 s each on 4 vCPUs (AMD EPYC), summing to 31 s.", "Together these used 15 vCPU-minutes."]}}